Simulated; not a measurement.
{"formula": "Rh2PdAl3", "space_group": "P4/mmm", "property": "optical response and colour of a metal", "method": {"name": "r²SCAN", "program": "dft", "known_error": "In our tests on 21 metals, its reflectance near 633 nm missed the measured one by 4 percentage points in the median, but by 19 to 28 in copper, TiN and AuAl₂, and in an earlier test by 38 in VN."}, "notes": ["The spectrum is that of independent particles, without local fields or spin–orbit coupling. The free electrons' damping isn't calculated, but taken as 0.1 eV. The transitions between bands are smeared by 0.1 eV, and their lifetimes, which would smooth peaks and dips, are left out.", "A reflectance is a flat surface's at normal incidence, and the colour is that of its mirror reflection in daylight. They and ε are means over polarisations. The film is free-standing and has that mean ε, and the sunlight is AM1.5G. The sphere is far smaller than the wavelength, and a value for a range is a mean over photon energy.", "The lowest plasmon is taken as the first energy at which ε₁ rises through zero with an ε₂ under 2, or under 5 if that zero is sharp. The strongest peak of energy loss can lie far higher. Over 8 eV ε₁ often grazes zero, so the plasmon can be many eV wide, and another zero could have counted. Its energy hasn't been tested against measurement."], "structure": {"cell": {"a": 2.939, "c": 9.429}, "sites": [["Rh", "2g", 0, 0, 0.3372], ["Pd", "1a", 0, 0, 0], ["Al", "1d", 0.5, 0.5, 0.5], ["Al", "2h", 0.5, 0.5, 0.1751]], "relaxed_in": "r²SCAN", "starting_structure": "a calculated one from the Alexandria database"}, "values": {"unscreened_plasma_energy_of_free_electrons_eV": 5.35, "least_unscreened_plasma_energy_over_polarisations_eV": 4.52, "polarisation_of_plasmon_and_onset": "along c", "lowest_plasmon_eV": 19.68, "interband_onset_eV": null, "reflectance_percent": {"450 nm": 38, "550 nm": 49, "633 nm": 54, "650 nm": 55}, "permittivity_at_633_nm": {"ε1": -4.0, "ε2": 11}, "interband_ε2": {"0.5 eV": 42, "0.75 eV": 41, "1 eV": 32, "1.25 eV": 17, "1.5 eV": 13, "2 eV": 10, "3 eV": 7.6, "5 eV": 5.4}, "plasmonic_quality_−ε1/ε2_at_633_nm": 0.37, "colour_CIELAB": {"L*": 75, "a*": 1, "b*": 12, "C*": 12}, "sunlight_absorbed_by_an_opaque_piece_percent": 40, "daylight_through_a_10_nm_film_percent": 42, "width_of_hyperbolic_range_eV": 0.0, "absorption_of_a_small_sphere_in_water_um2_per_um3": {"400 to 700 nm": 25, "700 to 1350 nm": 6.4}, "mean_interband_ε2_from_800_to_2500_nm": 28}, "ground_state": {"method": "r²SCAN", "program": "dft", "energy_above_hull_meV_per_atom": 31, "magnetic_order": "none"}, "notes_on_the_results": {"notes": ["The free electrons' plasma energy is 5.35 eV (4.5 across c and 6.7 along c). The plasmon is given for light polarised along c, where the crystal conducts best. That polarisation's ε₁ first rises through zero at 2.95 eV, but with an ε₂ of 5.9 that is too damped to count as a plasmon. The lowest zero that is sharp, or has little loss, is the plasmon at 19.68 eV.", "Up to 8 eV, the mean ε₂ of the transitions between bands has local peaks of 9.2 at 3.7 eV and 7.6 at 6.2 eV. For light polarised along c, the ε₂ of the transitions between bands is already over 1 at 0.3 eV, the lowest energy that is looked at, so no onset is given. A clear window, in which it stays under 1 just above the plasmon, is looked for only where the plasmon lies under 5 eV.", "At 633 nm, by axis, ε is −1.1 + 12i across c and −9.8 + 8.7i along c. Depending on the polarisation, it reflects 47% across c and 69% along c, a contrast of 22 points.", "Between 0.5 and 5 eV, a small sphere of it in water absorbs with its most prominent peak at 4.84 eV, where its cross-section for each volume is 56 μm² per μm³ and ε is 0.13 + 5.7i for the polarisation that absorbs most. The sphere's plasmon needs ε₁ near −3.5 and a small ε₂.", "From 2.27 eV to 2.94 eV, ε₁ is negative for one polarisation and positive for another, and that is the widest of several such stretches. But to count as hyperbolic it has to be larger in size than ε₂ in both, and no such range is 0.05 eV wide. Within that stretch it comes nearest at 2.68 eV, where ε is 2.1 + 9.3i across c and −2.2 + 6.0i along c."]}, "run_times": {"this_property": ["r²SCAN single point with independent-particle optics (6 atoms, 726 k-points, 363-point k-mesh for the optics, 72 bands, k·p interpolation between the k-points): 44 s on 4 vCPUs (AMD EPYC)."]}}